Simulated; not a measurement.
{"fragment": "HF", "formula": "HF", "face": "δ-Ni₂Si(100)", "about": "Part of a network of reactions for the thermal atomic layer deposition of Ni2Si on itself. The slab was cut from the crystal at rev-vdW-DF2's lattice (a = 5.016, b = 3.715, c = 7.040 Å), and is 6.9 Å thick, with its lowest 44% of atoms held and Ni outermost. In rev-vdW-DF2 it had the lowest surface energy, by only 1 to 3%, of 57 endings of 9 low-index faces that aren't polar, each in its smallest cell, at chemical potentials midway between those of the film's equilibria with its two neighbouring solids. In rev-vdW-DF2's tests of this slab with Cl, CO and an adatom, a finer k-mesh than the energies' moved an energy of adsorption by up to 0.007 eV (0.5%), a wider cell (where the site was the same) by 0.009 eV (0.7%), and more held layers by 0.07 eV (5.0%), where the percentages are of those energies' mean size. The film is taken to be this form of the crystal, though it may grow in another, or be amorphous.", "method": "Plane-wave PAW DFT. rev-vdW-DF2 made the structures and vibrations, from starts that learned potentials proposed, and r²SCAN+rVV10, optB88-vdW and RPBE are single points on those structures. optB88-vdW is close kin to rev-vdW-DF2, so their agreement shows little, and RPBE has no dispersion, so it binds large fragments too weakly. A star marks what is adsorbed. Each fragment is alone in its cell on a clean face, where a film that grows is crowded and rough. Energies are electronic, with no zero-point energy unless they say so. The slab is Ni48Si24, with its lowest 32 atoms held, in a cell of 1.05 nm² by 22.5 Å, with a dipole correction. Its k-mesh is 2×2 shifted for structures and 3×3 for energies, which are extrapolated from a Gaussian smearing of 0.2 eV. Each energy had a search for lower electronic states. rev-vdW-DF2's also tested for a magnet, and the other methods have spin only where it found one. Free molecules and solids were relaxed in rev-vdW-DF2 too, in cells and meshes of their own, and each method has one cutoff for them and the slab. Atoms count as bonded within 1.22 times the sum of their covalent radii plus 0.1 Å, and hollows of different stacking aren't told apart. Wavenumbers are with the slab held still, so by the reduced mass the stretch of a bond to one of its atoms is too low, by up to about half where that atom is much the lighter.", "search": "The learned potential PET-MAD relaxed 32 starts, which were made by docking it at random sites. It then tried 16 changes to the lowest. Another learned potential relaxed 48 more starts. DFT relaxed 5 of the proposed structures.", "known_errors": ["Against 9 binding energies of H, O and small molecules on Ru, Rh and Ir, derived from measurements, the mean absolute error was 0.33 eV (29% of the mean size) in rev-vdW-DF2, 0.49 (43%) in r²SCAN+rVV10, 0.33 (29%) in optB88-vdW and 0.29 (25%) in RPBE. In rev-vdW-DF2, all of them were too strong. RPBE's error is mostly that of NH₃ and two alkanes, which it binds too weakly or not at all. In rev-vdW-DF2, 7 differences between them of over 0.2 eV (0.61 on average) were 25% off, and 100% had the right sign. So rev-vdW-DF2 missed our pass mark (0.2 eV and 25%, with differences under 50% off and 85% right in sign). Trends between faces are barely tested. No measured case had a halogen, a precursor or a large ligand, or was on Mo or a compound.", "A random 75 early fragments were searched again, about three times as hard and from another seed. In rev-vdW-DF2 that found a state over 0.1 eV lower (3% of a mean formation energy) in 6 of them, by at most 0.8 eV. The larger ones among them had had about 50 to 65 starts on PET-MAD, where later ones have 112."], "adsorption_energy_eV": {"reaction": "HF(g) → HF*", "rev-vdW-DF2": -0.29, "r²SCAN+rVV10": -0.4, "optB88-vdW": -0.3, "RPBE": -0.06, "range": "0.34 eV, 130% of their mean size (0.11 eV without RPBE)", "signs": "agree"}, "desorption": {"about": "Whole, by detailed balance with an ideal gas, assuming that every collision sticks with no barrier, on 15 sites a nm². It may react sooner. The adsorbate's atoms vibrate harmonically on a rigid slab, with imaginary modes and those under 50 cm⁻¹ raised to that, which understates the entropy of what is loosely bound.", "°C": [200, 300, 400], "rev-vdW-DF2_zero_point_change_on_adsorbing_eV": 0.03, "free_energy_of_adsorption_at_10_Pa_eV": {"rev-vdW-DF2": [0.68, 0.87, 1.07], "r²SCAN+rVV10": [0.57, 0.77, 0.96], "optB88-vdW": [0.67, 0.87, 1.06], "RPBE": [0.91, 1.11, 1.3]}, "log10_rate_constant_per_s": {"rev-vdW-DF2": [11.5, 11.9, 12.2], "r²SCAN+rVV10": [10.3, 11.0, 11.4], "optB88-vdW": [11.4, 11.8, 12.1], "RPBE": [14.0, 14.0, 13.9], "range": [3.7, 3.0, 2.5], "range_without_RPBE": [1.2, 0.9, 0.8]}}, "in_rev-vdW-DF2": {"bonded": "no bond to the slab", "bonds_to_the_slab_Å": "none, and the nearest contact is 2.28 Å", "own_bonds_Å": {"F1–H2": 0.96}, "bader_charge_e": -0.06, "bader_charges_e": {"F1": -0.72, "H2": 0.66}, "work_function_eV": {"clean": 4.95, "with_it": 5.07}, "largest_move_of_a_slab_atom_Å": 0.06, "wavenumbers_cm-1": "54 79 141 305 502 3400", "poses_and_their_eV_above_it_on_the_structures_mesh": [["no bond to the slab", 0.0], ["no bond to the slab", 0.02], ["no bond to the slab", 0.08]], "structure_Å": "F1 0.00 0.00 2.10; H2 0.52 -0.67 1.65"}, "run_times": ["a search for a fragment's poses with the learned potential PET-MAD (74 atoms): 109 s on 16 vCPUs (AMD EPYC).", "relaxations with a learned potential, and not DFT (74 atoms): 6 s on one shared H100.", "rev-vdW-DF2 relaxation of a slab, 6 runs (72 to 74 atoms): 23 to 426 s each on 16 vCPUs (AMD EPYC, Intel Xeon).", "rev-vdW-DF2 single point on a slab, with a search for lower electronic states, 3 runs (72 to 74 atoms): 21 to 221 s each on 16 vCPUs (AMD EPYC).", "r²SCAN+rVV10 single point on a slab, with a search for lower electronic states, 2 runs (72 to 74 atoms): 89 to 257 s each on 16 vCPUs (AMD EPYC).", "optB88-vdW single point on a slab, with a search for lower electronic states, 2 runs (72 to 74 atoms): 32 to 36 s each on 16 vCPUs (AMD EPYC).", "RPBE single point on a slab, with a search for lower electronic states, 2 runs (72 to 74 atoms): 26 to 65 s each on 16 vCPUs (AMD EPYC, Intel Xeon).", "rev-vdW-DF2 force constants of an adsorbate by finite differences in the DFT code (74 atoms): 118 s on 16 vCPUs (AMD EPYC)."]}